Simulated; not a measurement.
{"formula": "AgCoIrF6", "space_group": "P-31c", "property": "relaxed structure and formation energy", "method": {"name": "r²SCAN+U (U = 2.3 eV on Co)", "program": "our DFT code", "known_error": "On oxides and halides with a U in our tests, it missed measured formation enthalpies by 0.03 eV per atom and volumes by 1% on average. Its competing phases and elements may have used any of our builds. Put on one zero, their energies agreed within 0.13 meV per atom in nine of ten, but about one magnetic run in fifty ended in another state."}, "notes": ["A learned potential took the relaxation's first steps, and DFT finished it. No distortion of lower symmetry was looked for, except any that an order of spins or orbitals brings, so the crystal may be unstable against one.", "The values with spin–orbit coupling rest on a further run, with no atom moved and the spins started along c. All the others leave it out. In our tests on six compounds, our DFT code and VASP differed by 0.01 eV per atom on average in the coupling's effect on the formation energy.", "The hull is built from a list of measured and predicted phases of these elements, in the same method. Most of those were relaxed by a learned potential and then loosely by DFT, which in a few left the potential's cell as it was.", "The energies of the metals with a U, and of O₂, F₂ and Cl₂, each have a shift that is fitted to measured formation enthalpies.", "In our tests on fluorides of Cr and Co, the method favoured the metal's higher valence by about 0.2 eV per metal atom, which bears on the energy above the hull.", "The formation energy is relative to fcc Ag, Co's fitted energy, fcc Ir and F₂'s fitted energy.", "Our list of phases has no other structure of this formula, so none was compared.", "In our tests on five chlorides and bromides, the gap in r²SCAN with a U was up to 1.5 eV too narrow. We have tested no fluoride, whose gap may be several eV too narrow.", "With spin–orbit coupling a gap in r²SCAN+U is usually too narrow, so it needn't be nearer the real one than the gap without.", "r²SCAN+U can choose the wrong magnetic order, or give one to a crystal that really has none."], "caution": "Some of these results are doubtful; see the notes after them.", "structure": {"cell": {"a": 5.429, "c": 10.118}, "sites": [["Ag", "2b", 0, 0, 0], ["Co", "2c", "1/3", "2/3", 0.25], ["Ir", "2d", "2/3", "1/3", 0.25], ["F", "12i", 0.005, 0.3572, 0.6478]], "relaxed_in": "r²SCAN+U (U = 2.3 eV on Co)", "before_relaxation": {"source": "a calculated one from the Alexandria database", "space_group": "P-31c", "cell": {"a": 5.488, "c": 10.357}, "sites": [["Ag", "2b", 0, 0, 0], ["Co", "2c", "1/3", "2/3", 0.25], ["Ir", "2d", "2/3", "1/3", 0.25], ["F", "12i", 0.0049, 0.3587, 0.6483]]}}, "values": {"formation_energy_eV_per_atom": -1.722, "energy_above_hull_meV_per_atom": 53, "band_gap_eV": 2.3, "gap_is_direct": true, "least_direct_gap_eV": 2.3, "density_g_per_cm3": 6.08, "volume_Å3_per_atom": 14.35, "magnetic_order": "antiferromagnetic", "kind_of_order_is_decided_in_this_method": false, "net_moment_μB_per_formula_unit": 0.0, "formation_energy_with_spin_orbit_eV_per_atom": -1.733, "band_gap_with_spin_orbit_eV": 1.98, "dimensions_of_bonding": 3, "is_polar": false, "nearest_neighbours_Å": {"Ir–F": 2.02, "Co–F": 2.05, "Ag–F": 2.44}, "neighbours": {"Ag": "6 F at 2.44 Å [AgF₆ octahedron, angles 86 to 94°]", "Co": "6 F at 2.05 Å [CoF₆ octahedron, angles 79 to 97°]", "Ir": "6 F at 2.02 Å [IrF₆ octahedron, angles 80 to 96°]", "F": "1 Ir at 2.02 Å, 1 Co at 2.05 Å (Ir–F–Co 101°) and 1 Ag at 2.44 Å"}, "shortest_distances_of_other_pairs_Å": {"Co–Ir": 3.13}, "lowest_mixture_of_other_formulas": [{"formula": "AgIrF5", "space_group": "C2/c", "share_of_atoms": 0.389, "formation_energy_eV_per_atom": -1.571, "structure_is_by_analogy": true}, {"formula": "CoF2", "space_group": "P4_2/mnm", "share_of_atoms": 0.333, "formation_energy_eV_per_atom": -2.363, "structure_is_from": "the Materials Project"}, {"formula": "Ag2IrF6", "space_group": "P4_2/mnm", "share_of_atoms": 0.25, "formation_energy_eV_per_atom": -1.502, "structure_is_from": "OQMD"}, {"formula": "Ir", "share_of_atoms": 0.028}], "energy_above_that_mixture_meV_per_atom": 53}, "notes_on_the_results": {"notes": ["The lowest orders that were compared lie within 1 meV per magnetic atom of each other, so in this method the crystal would order only below about 10 K, if at all, unless other pairs of spins couple more strongly.", "Through its 6 F, Ag shares corners with 6 Co and 6 Ir. Through its 6 F, Co shares edges with 3 Ir, and corners with 6 Ag. Through its 6 F, Ir shares edges with 3 Co, and corners with 6 Ag.", "The magnetic order is undecided, since the lowest states are too close to rank with confidence.", "The gap depends on the order: in r²SCAN+U and on the same k-points, another state, with a net moment of 3.0 μB per formula unit, has a gap that is 0.07 eV narrower.", "Occupations of the d shells' natural orbitals, out of 1 for each spin, with U = 2.3 eV on Co: Co, majority 1.00 × 5 and minority 1.00 × 2, 0.09 × 2, 0.03.", "The electrons with a U may settle in several states, and this is the lowest that a search found in this cell.", "The band gap is direct, at Γ."]}, "run_times": {"relaxation_and_ground_state": ["The learned potential PET-OMat, first guess at the structure, which DFT may not use (18 atoms): 11 s on 4 vCPUs (Intel Xeon).", "Our DFT code, r²SCAN+U single point, 10 runs (18 atoms): from 9 s (48 k-points, light settings) to 19 s (96 k-points, spin-polarised, light settings) on 4 vCPUs (AMD EPYC), summing to 2.6 min.", "Our DFT code, r²SCAN+U single point, 6 runs (spin-polarised): from 14 s (36 atoms, 24 k-points, light settings) to 29 s (36 atoms, 48 k-points, light settings) on 16 vCPUs (AMD EPYC), summing to 1.8 min.", "Our DFT code, r²SCAN+U search for the lowest filling of the orbitals, 2 runs (18 atoms, 12 k-points, spin-polarised, light settings): 14 s to 1.8 min each on 4 vCPUs (AMD EPYC).", "Our DFT code, r²SCAN+U relaxation (18 atoms, 48 k-points, spin-polarised, 7 steps): 16 s on 16 vCPUs (AMD EPYC).", "Our DFT code, r²SCAN+U single point with band energies, 2 runs (18 atoms, 196 k-points, spin-polarised): 15 s (bands at 3 k-points) and 26 s (bands at 35 k-points) on 16 vCPUs (AMD EPYC).", "Our DFT code, r²SCAN+U single point with band energies (18 atoms, 32 k-points, bands at 9 k-points, spin-polarised): 23 s on 4 vCPUs (AMD EPYC).", "Our DFT code, r²SCAN+U+SOC single point with band energies, 2 runs (18 atoms, 32 k-points): 18 s (bands at 9 k-points) and 23 s (with a search for the band edges over many further k-points) on 16 vCPUs (AMD EPYC).", "Together these used 75 vCPU-minutes."]}}